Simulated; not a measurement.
{"formula": "HfSnSi2O7", "space_group": "C2", "property": "Seebeck coefficient against doping and temperature", "of": {"carriers": "electrons"}, "method": {"name": "Boltzmann equation at a constant relaxation time, on r²SCAN's bands with spin–orbit coupling", "program": "The DFT code and BoltzTraP2 26.3.1", "known_error": "In our only tests with gaps over 1 eV in r²SCAN, on three oxides and TiCoSb, whose gaps reach 2.2 eV, it fell short of all 14 measured coefficients, typically by a third."}, "notes": ["BoltzTraP2 interpolated the bands from 282 k-points that symmetry leaves distinct, and misses further points near the edges by about 1 meV.", "Each mass is that of one parabolic band with as many electrons and the same conductivity or Seebeck coefficient.", "The values without an axis are for grains of all orientations side by side. In so low a symmetry the axes are the conductivity's principal ones, which are found anew at each doping and temperature.", "While one sign of carrier conducts, the coefficient depends on how the relaxation time changes with energy, and not on its length. The second set of values has scattering in proportion to the density of states, which in doped crystals missed measurements by more, nearly always falling short, and sometimes had the wrong sign.", "The highest power factor is sought among the dopings of 10¹⁷ to 10²¹ per cm³ that give the coefficient the carriers' own sign, and leave the Fermi level within 0.5 eV of the gap.", "Doping only moves the Fermi level in the static crystal's bands, which is crude at 10²¹ per cm³. Phonon drag and polarons are left out, and whether the crystal can be so doped or so heated isn't calculated.", "The remaining notes are on the crystal's structure and ground state.", "The gap in r²SCAN is typically 20 to 30% too narrow, by our tests."], "values": {"net_doping_per_cm3": [1e+18, 1e+19, 1e+20, 1e+21], "seebeck_coefficient_microvolt_per_K": {"300 K": [-540, -343, -160, -46], "600 K": [-632, -435, -242, -87], "900 K": [-686, -488, -293, -118]}, "seebeck_coefficient_with_scattering_by_density_of_states_microvolt_per_K": {"300 K": [-487, -292, -117, -16], "600 K": [-576, -379, -188, -40], "900 K": [-627, -429, -235, -68]}, "seebeck_coefficient_by_axis_microvolt_per_K": {"best conducting": {"300 K": [-541, -344, -162, -47], "600 K": [-635, -437, -245, -91], "900 K": [-690, -492, -297, -124]}, "second": {"300 K": [-538, -341, -157, -40], "600 K": [-626, -428, -235, -75], "900 K": [-674, -476, -280, -102]}, "third": {"300 K": [-539, -343, -161, -50], "600 K": [-636, -439, -247, -93], "900 K": [-692, -494, -299, -121]}}, "conductivity_over_relaxation_time_1e18_per_ohm_m_s": {"300 K": [0.023, 0.23, 2.3, 19], "600 K": [0.021, 0.21, 2.1, 18], "900 K": [0.02, 0.2, 1.9, 17]}, "conductivity_over_relaxation_time_by_axis_1e18_per_ohm_m_s": {"best conducting": {"300 K": [0.041, 0.41, 4.0, 35], "600 K": [0.039, 0.39, 3.8, 34], "900 K": [0.036, 0.36, 3.5, 32]}, "second": {"300 K": [0.02, 0.2, 1.9, 15], "600 K": [0.018, 0.18, 1.8, 14], "900 K": [0.016, 0.16, 1.5, 12]}, "third": {"300 K": [0.008, 0.08, 0.78, 7.0], "600 K": [0.0076, 0.076, 0.75, 6.7], "900 K": [0.0071, 0.071, 0.7, 6.3]}}, "fermi_level_above_the_conduction_band_bottom_eV": {"300 K": [-0.1, -0.04, 0.04, 0.22], "600 K": [-0.25, -0.13, 0.0, 0.21], "900 K": [-0.43, -0.25, -0.06, 0.19]}, "conductivity_mass_in_electron_masses": {"300 K": [1.2, 1.2, 1.2, 1.5], "600 K": [1.3, 1.3, 1.3, 1.6], "900 K": [1.4, 1.4, 1.5, 1.7]}, "seebeck_mass_in_electron_masses": {"300 K": [1.4, 1.4, 1.4, 1.5], "600 K": [1.5, 1.5, 1.5, 1.5], "900 K": [1.5, 1.5, 1.5, 1.5]}, "highest_power_factor_over_relaxation_time_1e10_W_per_m_K2_s": {"300 K": 5.9, "600 K": 16, "900 K": 25}, "doping_at_that_power_factor_per_cm3": {"300 K": 1e+20, "600 K": 4e+20, "900 K": 6e+20}, "seebeck_coefficient_at_that_power_factor_microvolt_per_K": {"300 K": -137, "600 K": -140, "900 K": -158}, "gap_of_these_bands_eV": 3.39}, "structure": {"cell": {"a": 7.013, "b": 8.667, "c": 4.661, "beta": 100.49}, "sites": [["Hf", "2a", 0, 0, 0], ["Sn", "2a", 0, 0.3931, 0], ["Si", "4c", 0.2111, 0.6812, 0.428], ["O", "2b", 0, 0.6268, 0.5], ["O", "4c", 0.1373, 0.1926, 0.2632], ["O", "4c", 0.1808, 0.8404, 0.2381], ["O", "4c", 0.2081, 0.0447, 0.7575]], "relaxed_in": "r²SCAN", "starting_structure": "a calculated one from the Open Quantum Materials Database"}, "ground_state": {"method": "r²SCAN", "program": "dft", "energy_above_hull_meV_per_atom": 97, "magnetic_order": "none"}, "notes_on_the_results": {"notes": ["The bands have a gap of 3.39 eV, against a gap of 3.43 eV without spin–orbit coupling.", "Within 0.3 eV of their bottom, the conduction bands have minima at the zone-boundary point k = (0, 0, 0.5) (one valley). Here k is in the reciprocal axes of the conventional cell. Valleys with a barrier of under 15 meV between them count as one."]}, "run_times": {"this_property": ["r²SCAN+SOC single point with band energies, 3 runs (11 atoms, 75 k-points): from 10 s (bands at 89 k-points) to 65 s (bands at 200 k-points) on 16 vCPUs, summing to 92 s.", "BoltzTraP2, band interpolation and Boltzmann transport (11 atoms, 6 bands, 282 irreducible k-points): 4 s on 4 vCPUs (AMD EPYC).", "BoltzTraP2, band interpolation and search for valleys (11 atoms, 6 bands, 282 irreducible k-points): 2 s on 4 vCPUs (AMD EPYC).", "Together these used 25 vCPU-minutes."]}}